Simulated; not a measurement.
{"formula": "AlPO4", "space_group": "P3_121", "property": "point defect", "of": {"defect": "Mg on Al's site"}, "method": {"name": "r²SCAN supercell at one k-point, searched from several starting structures in PBEsol, corrected for its size, and set against HSE06's band edges", "program": "VASP 6.6.1, with our DFT code for the band edges and the permittivity, and pydefect 0.10.1 for the correction", "known_error": "Twenty-four acceptors' levels were 0.26 eV from measured ones on average, and mostly too deep; formation energies were 0.5 eV off for Schottky and Frenkel pairs, nearly all in halides, and a like calculation of neutral oxygen vacancies was 0.8 eV off."}, "notes": ["Only the nearest neighbours are listed, so longer bonds may be left out.", "The remaining notes are on the crystal's structure and ground state.", "The gap in r²SCAN is typically 20 to 30% too narrow, by our tests."], "caution": "Some of these results are doubtful; see the notes after them.", "structure": {"cell": {"a": 4.952, "c": 10.972}, "sites": [["Al", "3a", 0.4658, 0, "1/3"], ["P", "3b", 0.4659, 0, "5/6"], ["O", "6c", 0.1229, 0.7069, 0.2694], ["O", "6c", 0.1557, 0.7413, 0.7833]], "relaxed_in": "r²SCAN", "starting_structure": "a measured one from the Crystallography Open Database"}, "values": {"stable_charges": null, "transition_levels": null, "formation_energy_with_fermi_level_at_valence_band_top_eV": null, "formation_energy_with_fermi_level_in_mid_gap_eV": null}, "ground_state": {"method": "r²SCAN", "program": "our DFT code", "energy_above_hull_meV_per_atom": 0, "magnetic_order": "none"}, "notes_on_the_results": {"notes": ["Charges from +3 to −1 were calculated, in a supercell of 72 atoms whose images lie 9.9 Å apart. There, at one mean-value k-point, away from Γ, VASP relaxed 16 defect structures with PBEsol, and then, with r²SCAN, the best at each charge that the defect held. A relaxation stops, often at its first step in the second functional, once it is predicted to gain under 4 meV more in the first or 8 meV in the second, and that gain is counted. One that runs out of steps may have up to 50 meV left. The size correction (after Kumagai and Oba) uses a static permittivity of 4.5.", "The band edges are HSE06's, by our DFT code, 7.7 eV apart. Aligned by the mean electrostatic potential, HSE06's valence-band top lies 0.88 eV below r²SCAN's, and its conduction-band bottom 0.31 eV above r²SCAN's, whose gap is 6.53 eV with the supercell's settings. Unless it is said below, a deep level stays put while those edges move, so its depth changes by that edge's shift.", "The defect's levels aren't settled, since at a charge of +3 the whole cell rearranged. Started from the same rearrangement, the perfect supercell gains nothing that matters in PBEsol, so the rearrangement is the defect's own, and reaches too far for this cell.", "The study goes on without counting those runs of the defect, so none of the numbers below is settled. That leaves no calculated state at a charge of +3, though one there may be stable. It may lie far lower, so any formation energy below may be far too high, and any charge beyond those that were calculated is a guess. As the Fermi level rises through the gap, the defect's charge goes from 0 to −1. (0/−1) lies 2.39 eV above the valence-band top and 5.32 eV below the conduction-band bottom: its hole traps itself on a single O (one with 1 Mg and 1 P neighbours). That comes from the closed shell's own orbital, counted from the band edge, which avoids the self-interaction that spreads such a carrier. This level moves with that edge, so HSE06's shift is no part of its depth. A missing state could only deepen the acceptor level.", "At a charge of −1, it has 4 O at 1.90 Å, where Al had 4 O at 1.74 Å. At a charge of 0 the defect has the trapped hole. 79% of its orbital is on one O, with 17% in all on two more O nearby. The first O's bond to P, of 1.49 Å, lengthens by 0.10 Å, and its bond to Mg, of 1.90 Å, lengthens by 0.16 Å.", "Formation energy, not settled: 0.45 eV with the Fermi level in mid-gap (1.91 eV at the valence-band top and −3.41 eV at the conduction-band bottom), under the conditions of growth that favour the defect most, with chemical potentials, counted from the elements at 0 K, of −6.12 eV for Mg and −7.49 eV for Al, in equilibrium with O₂ gas at 1000 K and 1 bar and solid Mg₂P₂O₇ from the Materials Project. Where the energy is below zero, the defect would form until it had moved the Fermi level.", "At a charge of 0 the defect can capture an electron from the conduction-band bottom, which frees 5.32 eV. Its luminescence isn't settled, since its levels aren't, so these numbers are only for information. The atoms then move, by 2.0 amu^½ Å in mass-weighted distance, and give 1.47 eV to phonons, so the emission peaks at 3.85 eV. Of that relaxation, 0.40 eV is the correction for the cell's size, mostly for the ions' polarisation beyond it. The motion and its forces are only those within the cell. By the forces that set off that motion, the phonons' mean energy is 93 meV, and so the Huang–Rhys factor is 16. That makes the band 0.87 eV wide at half its height in the cold, and 0.89 eV at 300 K. The two states' parabolas cross 2.5 eV up, which is the classical barrier to capture without light. Any error in HSE06's gap passes into these energies.", "At a charge of +3 at least one starting structure didn't settle, or rearranged the whole cell, and is left out."]}, "run_times": {"this_property": ["Our DFT code, r²SCAN single point (18 atoms, 75 k-points): 11 s on 4 vCPUs (AMD EPYC).", "Our DFT code, HSE06 single point with band energies (18 atoms, 36 k-points, bands at 1 k-point): 36 s on 16 vCPUs (AMD EPYC).", "Our DFT code, r²SCAN single point with band energies (18 atoms, 108 k-points, bands at 4 k-points): 8 s on 4 vCPUs (AMD EPYC).", "Our DFT code, r²SCAN DFPT Γ-point phonons, permittivity and Born charges with their ground state (18 atoms, 75 k-points, further k-points of its own for the field's response): 34 s on 16 vCPUs (AMD EPYC).", "pydefect, finite-size charge corrections, 24 runs: 2 to 3 s each on 4 vCPUs (AMD EPYC), summing to 52 s.", "Its runs, timed or not, include those on the perfect crystal, and any on an element, but not those behind its hull of competing phases."]}}